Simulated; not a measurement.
{"series": "Core levels after adsorption of Br2 on the metals, nitrides and oxides that meet in selective deposition", "what_changes": "the surface", "about": "These values are gathered from the members' own records, and the series may have further members that aren't given here. A pair of members is compared in the methods that have both. The methods disagree on it if two put it in opposite orders, each by more than any stated margin, and it's otherwise too close to tell if one is within that margin. Signs are counted likewise. A percentage is null where the mean size is within the margin. Agreement between methods doesn't show that they're right.", "quantities": [{"quantity": "Br 3d5/2 binding energy from the clean face's vacuum level, in eV", "methods_and_checks": ["Plane-wave PAW DFT in VASP 6.6.1, as the difference of total energies with and without a core hole, corrected on a surface for the hole's periodic images. Each functional takes the same structure, which r²SCAN+rVV10 in our DFT code relaxed, mostly from a learned potential's proposal. Each element's binding energies are tied to one measured line, so the functionals' agreement on their size shows little, and it's their changes between members that test them. The runs have a frozen core, and on our test molecules r²SCAN's 2p shifts of Al, Si, P and S were on average 6 to 7% larger than all-electron PySCF's, by up to 0.6 eV, and some metals' were off by as large a share or more. A small shift whose initial- and final-state parts nearly cancel can be off by a larger one. A member with unlike atoms of an element gives the sort that its note names. Unless the quantity names an element, that atom can be of another element from one member to the next, as the one that binds comes first. Outside metals each face has its own zero, its vacuum level, so a change of binding energy between faces includes that of their potentials, and spectra wouldn't show it as it stands. Members can differ in their site and coverage, and their own records have the known errors."], "members": [{"member": "β-Si₃N₄(0001) with 6.0 NH₂ and 6.0 NH per nm²", "note": "3d5/2 of Br in Br2, bonded to Br, and to N of the surface; its own record has a doubt; its sort is unchecked against measurements. Its energy was slow to settle, probably as electrons drifted into a level that the hole pulls down, so every functional's value may include some or all of that transfer. Its values, but for PBEsol's, are from a second start, which stops sooner, with less transfer of electrons, and where a transfer is real the first may be the better.", "HSE06": 73.99, "PBEsol": 73.76}, {"member": "hydroxylated monoclinic HfO₂(-111), with 2.3 terminal OH and 2.3 bridging OH per nm²", "note": "3d5/2 of Br in Br2, bonded to Br, and to Hf of the surface; its own record has a doubt; its sort is unchecked against measurements. Its energy was slow to settle, probably as electrons drifted into a level that the hole pulls down, so every functional's value may include some or all of that transfer.", "r²SCAN": 75.47, "HSE06": 75.67, "PBEsol": 75.39}]}, {"quantity": "shift from free Br2's Br bonded to Br, in eV", "methods_and_checks": ["Plane-wave PAW DFT in VASP 6.6.1, as the difference of total energies with and without a core hole, corrected on a surface for the hole's periodic images. Each functional takes the same structure, which r²SCAN+rVV10 in our DFT code relaxed, mostly from a learned potential's proposal. Each element's binding energies are tied to one measured line, so the functionals' agreement on their size shows little, and it's their changes between members that test them. The runs have a frozen core, and on our test molecules r²SCAN's 2p shifts of Al, Si, P and S were on average 6 to 7% larger than all-electron PySCF's, by up to 0.6 eV, and some metals' were off by as large a share or more. A small shift whose initial- and final-state parts nearly cancel can be off by a larger one. A member with unlike atoms of an element gives the sort that its note names. Unless the quantity names an element, that atom can be of another element from one member to the next, as the one that binds comes first. Outside metals each face has its own zero, its vacuum level, so a change of binding energy between faces includes that of their potentials, and spectra wouldn't show it as it stands. Members can differ in their site and coverage, and their own records have the known errors."], "members": [{"member": "β-Si₃N₄(0001) with 6.0 NH₂ and 6.0 NH per nm²", "note": "3d5/2 of Br in Br2, bonded to Br, and to N of the surface; counted from free Br2's Br bonded to Br; its own record has a doubt; its sort is unchecked against measurements. Its energy was slow to settle, probably as electrons drifted into a level that the hole pulls down, so every functional's value may include some or all of that transfer. Its values, but for PBEsol's, are from a second start, which stops sooner, with less transfer of electrons, and where a transfer is real the first may be the better.", "HSE06": -3.45, "PBEsol": -3.71}, {"member": "hydroxylated monoclinic HfO₂(-111), with 2.3 terminal OH and 2.3 bridging OH per nm²", "note": "3d5/2 of Br in Br2, bonded to Br, and to Hf of the surface; counted from free Br2's Br bonded to Br; its own record has a doubt; its sort is unchecked against measurements. Its energy was slow to settle, probably as electrons drifted into a level that the hole pulls down, so every functional's value may include some or all of that transfer.", "r²SCAN": -2.0, "HSE06": -1.78, "PBEsol": -2.08}]}, {"quantity": "shift from the substrate's own line, of a surface atom that the species has changed, in eV", "methods_and_checks": ["Plane-wave PAW DFT in VASP 6.6.1, as the difference of total energies with and without a core hole, corrected on a surface for the hole's periodic images. Each functional takes the same structure, which r²SCAN+rVV10 in our DFT code relaxed, mostly from a learned potential's proposal. Each element's binding energies are tied to one measured line, so the functionals' agreement on their size shows little, and it's their changes between members that test them. The runs have a frozen core, and on our test molecules r²SCAN's 2p shifts of Al, Si, P and S were on average 6 to 7% larger than all-electron PySCF's, by up to 0.6 eV, and some metals' were off by as large a share or more. A small shift whose initial- and final-state parts nearly cancel can be off by a larger one. A member with unlike atoms of an element gives the sort that its note names. Unless the quantity names an element, that atom can be of another element from one member to the next, as the one that binds comes first. Outside metals each face has its own zero, its vacuum level, so a change of binding energy between faces includes that of their potentials, and spectra wouldn't show it as it stands. Members can differ in their site and coverage, and their own records have the known errors."], "members": [{"member": "β-Si₃N₄(0001) with 6.0 NH₂ and 6.0 NH per nm²", "note": "1s of surface N bonded to 2 H and Si, and to Br of the species; its sort is unchecked against measurements", "r²SCAN": 2.33, "HSE06": 2.27, "PBEsol": 2.23}, {"member": "hydroxylated monoclinic HfO₂(-111), with 2.3 terminal OH and 2.3 bridging OH per nm²", "note": "4f7/2 of surface Hf bonded to 6 O, and to Br of the species; its sort is unchecked against measurements", "r²SCAN": 0.16, "HSE06": 0.19, "PBEsol": 0.14}], "agreement": {"margin": 0.1, "all methods": {"on_each_member's_sign": {"agree": 2, "disagree": 0}, "on_each_pair's_order": {"agree": 1, "disagree": 0}}, "HSE06 against r²SCAN": {"on_each_member's_sign": {"agree": 2, "disagree": 0}, "on_each_pair's_order": {"agree": 1, "disagree": 0}, "mean_difference": -0.015, "mean_absolute_difference_as_percent_of_the_mean_size": 3.6, "mean_absolute_difference_in_changes_between_members_as_percent_of_their_mean_size": 4.1}, "PBEsol against r²SCAN": {"on_each_member's_sign": {"agree": 2, "disagree": 0}, "on_each_pair's_order": {"agree": 1, "disagree": 0}, "mean_difference": -0.06, "mean_absolute_difference_as_percent_of_the_mean_size": 4.8, "mean_absolute_difference_in_changes_between_members_as_percent_of_their_mean_size": 3.7}}}]}